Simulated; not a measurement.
{"formula": "Cs4RuO5", "space_group": "C2", "property": "electric field gradients and quadrupole couplings", "method": {"name": "r²SCAN", "program": "dft", "known_error": "In our tests on 74 crystals, none a known magnet or with a U, 83 quadrupole couplings lay typically 10% from the measured ones, but small ones can be far off, and in four salts with nearly degenerate d orbitals Fe's Mössbauer splittings were mostly 1.6 to 3 times too large."}, "notes": ["The gradients are for atoms at rest. Vzz is the tensor's principal value of largest size. A coupling is the size of eQVzz/h, for the isotope's tabulated quadrupole moment Q (Stone, IAEA, INDC(NDS)-0833, 2021). A site's number counts its element's sites in the structure's order.", "The gradients are those of the magnetic state, whose order, uneven filling of the orbitals or slight distortion can give a site a gradient or an asymmetry that the structure's symmetry forbids. Where it makes a site's atoms differ, the largest is given. An NQR line leaves out the hyperfine field of that order, which would split it.", "The remaining notes are on the crystal's structure and ground state.", "r²SCAN can choose the wrong magnetic order, or give one to a crystal that really has none."], "caution": "Some of these results are doubtful; see the notes after them.", "values": {"sites": {"Cs1": {"Vzz_1e21_V_per_m2": 15.3, "asymmetry": 0.19, "isotope": "133Cs", "quadrupole_coupling_size_MHz": 1.27, "highest_NQR_line_MHz": 0.27}, "Cs2": {"Vzz_1e21_V_per_m2": -15.7, "asymmetry": 0.53, "isotope": "133Cs", "quadrupole_coupling_size_MHz": 1.3, "highest_NQR_line_MHz": 0.271}, "Ru": {"Vzz_1e21_V_per_m2": -25.8, "asymmetry": 0.13, "isotope": "101Ru", "quadrupole_coupling_size_MHz": 287, "highest_NQR_line_MHz": 85.7}, "O1": {"Vzz_1e21_V_per_m2": -11.1, "asymmetry": 0.8, "Vzz_axis": "at 90° to its shortest bond (to Ru)", "isotope": "17O", "quadrupole_coupling_size_MHz": 6.89, "highest_NQR_line_MHz": 1.89}, "O2": {"Vzz_1e21_V_per_m2": 5.45, "asymmetry": 0.07, "Vzz_axis": "towards a neighbouring Ru", "isotope": "17O", "quadrupole_coupling_size_MHz": 3.37, "highest_NQR_line_MHz": 1.01}, "O3": {"Vzz_1e21_V_per_m2": -10.7, "asymmetry": 0.85, "Vzz_axis": "at 90° to its shortest bond (to Ru)", "isotope": "17O", "quadrupole_coupling_size_MHz": 6.6, "highest_NQR_line_MHz": 1.79}}}, "structure": {"cell": {"a": 11.812, "b": 6.277, "c": 8.133, "beta": 128.84}, "sites": [["Cs", "4c", 0.1167, 0, 0.8317], ["Cs", "4c", 0.194, 0.5409, 0.5924], ["Ru", "2a", 0, 0.5037, 0], ["O", "2a", 0, 0.2175, 0], ["O", "4c", 0.0701, 0.5021, 0.836], ["O", "4c", 0.1624, 0.6445, 0.212]], "relaxed_in": "r²SCAN", "starting_structure": "a calculated one from the Alexandria database"}, "ground_state": {"method": "r²SCAN", "program": "dft", "energy_above_hull_meV_per_atom": 0, "magnetic_order": "antiferromagnetic"}, "notes_on_the_results": {"notes": ["By Löwdin's projections, O1's p orbital along the axis of Vzz holds 1.74 electrons, and the two across it 1.51 each on average; O2's p orbital along the axis of Vzz holds 1.55 electrons, and the two across it 1.67 each on average; O3's p orbital along the axis of Vzz holds 1.75 electrons, and the two across it 1.52 each on average. These counts move charge from anions to cations, so they compare only between sites with like neighbours, and to about 0.03 electron. In our tests such counts followed large changes of a gradient, but not always those of about 10%.", "Where the asymmetry is near 1, Vzz's sign and axis say little.", "The remaining notes are on the crystal's structure and ground state.", "The crystal's relaxation began in space group I4 with 10 atoms in the primitive cell, and didn't keep that symmetry.", "Learned potentials relaxed some other structures of this formula and put them higher, and DFT didn't calculate them, so one may still be lower.", "Without a U, the gap in r²SCAN of a compound with moments on an open d shell can be several times too narrow.", "The ground state leaves out spin–orbit coupling, which is strong on Ru, and can change or remove the moments, and with them the order and any gap."]}, "run_times": {"this_property": ["r²SCAN single point with electric field gradients (20 atoms, 80 k-points, spin-polarised): 29 s on 16 vCPUs (AMD EPYC).", "r²SCAN single point (20 atoms, 80 k-points, spin-polarised): 48 s on 16 vCPUs (Intel Xeon).", "Together these used 21 vCPU-minutes."]}}